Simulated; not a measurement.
{"formula": "Pt2HfSi", "space_group": "Cmcm", "property": "surface energy and work function", "of": {"face": "(1 0 0)", "termination": "Pt2HfSi, with Pt2HfSi at 1.92 Å beneath it as cut"}, "method": {"name": "r²SCAN on a slab", "program": "dft", "known_error": "In our r²SCAN tests, work functions were 0.2 eV too low on average and up to 0.7 (37 faces of 16 crystals), and five elements' mean surface energies within 21% of measurement; compounds' are untested."}, "notes": ["The surface stress is rough: in our test on one face of a metal, it went from 0.8 to 1.9 N/m with the mesh and the thickness.", "The cut breaks 24.2 Pt–Hf (2.91 to 3.03 Å), 12.1 Pt–Si (2.51 Å), 6.0 Hf–Si (2.83 Å) and 6.0 Pt–Pt (2.95 Å) bonds per nm², for the two new faces together.", "The slab is bare and stoichiometric. A learned potential (PET-OMat) chose its cut and starting positions, from which r²SCAN relaxed it. A reconstruction may have been missed, and no other thickness was tried.", "The values leave out spin–orbit coupling."], "values": {"surface_energy_J_per_m2": 2.16, "work_function_eV": 4.43, "tensile_surface_stress_averaged_over_directions_N_per_m": 1.6, "outer_atoms_move_out_from_slab_middle_A": {"Pt": -0.15, "Si": 0.28, "Hf": -0.28}}, "structure": {"cell": {"a": 3.839, "b": 9.633, "c": 6.875}, "sites": [["Pt", "8f", 0, 0.1389, 0.0477], ["Hf", "4c", 0, 0.4422, 0.25], ["Si", "4c", 0, 0.7258, 0.25]], "relaxed_in": "r²SCAN", "starting_structure": "a calculated one from the Open Quantum Materials Database", "slab": {"atoms": 48, "thickness_A": 11.5, "surface_cell": {"a": 6.87, "b": 9.63, "gamma": 90.0}}}, "ground_state": {"method": "r²SCAN", "program": "dft", "energy_above_hull_meV_per_atom": 12, "magnetic_order": "none"}, "run_times": {"this_property": ["The learned potential PET-OMat, first guess at the structure, which DFT may not use (8 atoms): 8 s on 4 vCPUs (Intel Xeon).", "The learned potential PET-OMat, screening and relaxations of candidate slabs, 3 runs (at most 112 atoms): from 31 s (1 face) to 2.6 min (14 faces) on 16 vCPUs (AMD EPYC), summing to 3.7 min.", "r²SCAN relaxation in a fixed cell, 3 runs (cell with vacuum): from 53 s (48 atoms, 24 k-points, 5 steps) to 98 s (40 atoms, 28 k-points, 5 steps) on 16 vCPUs, summing to 3.8 min.", "r²SCAN single point, 6 runs: from 15 s (8 atoms, 2,250 k-points) to 2.5 min (40 atoms, 66 k-points, cell with vacuum) on 16 vCPUs, summing to 7.1 min.", "Together these used 3.9 vCPU-hours.", "These runs were for 3 cuts of its faces together."]}}